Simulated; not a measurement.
{"formula": "Ba(OH)I", "space_group": "Pnma", "property": "point defect", "of": {"defect": "F on O's site"}, "method": {"name": "r²SCAN+rVV10 supercell at one k-point, searched from several starting structures in PBEsol, relaxed in VASP, given its energies by single points in our DFT code, corrected for its size, and set against HSE06's band edges", "program": "VASP 6.6.1 for the supercells' structures, with our DFT code for their energies, our DFT code for the band edges and the permittivity, and pydefect 0.10.1 for the correction", "known_error": "Twenty donors' levels were 0.15 eV from measured ones on average, but the seven deeper than 0.1 eV were 0.4 off and the worst 1.4; formation energies were 0.5 eV off for Schottky and Frenkel pairs, nearly all in halides, and a like calculation of neutral oxygen vacancies was 0.8 eV off. All those tests but the oxygen vacancies' had VASP's energies for the supercells, and not our DFT code's. The cells weren't relaxed again in our DFT code, which would usually change the energies only slightly. A capture's relaxation and emission peak are more sensitive to that."}, "notes": ["Charges from +1 to −1 were calculated, in a supercell of 64 atoms whose images lie 12.0 Å apart. There, at one mean-value k-point, away from Γ, VASP relaxed eleven defect structures with PBEsol, and then, with r²SCAN+rVV10, the best at each charge that the defect held. A relaxation stops, often at its first step in the second functional, once it is predicted to gain under 4 meV more in the first or 8 meV in the second, and that gain is counted. One that runs out of steps may have up to 50 meV left. The size correction (after Kumagai and Oba) uses a static permittivity of 7.2 to 9.9 by axis.", "The remaining notes are on the crystal's structure and ground state.", "The gap in r²SCAN+rVV10 is typically 20 to 30% too narrow, by our tests.", "With spin–orbit coupling a gap in r²SCAN+rVV10 is usually too narrow, so it needn't be nearer the real one than the gap without."], "caution": "Some of these results are doubtful; see the notes after them.", "structure": {"cell": {"a": 7.981, "b": 4.481, "c": 11.002}, "sites": [["Ba", "4c", 0.1884, 0.25, 0.0813], ["O", "4c", 0.3676, 0.25, 0.4646], ["H", "4c", 0.285, 0.25, 0.4005], ["I", "4c", 0.4695, 0.25, 0.8195]], "relaxed_in": "r²SCAN+rVV10", "starting_structure": "a calculated one from the Materials Project"}, "values": {"host_band_gap_eV": 5.27, "stable_charges": [1, -1], "transition_levels": [{"charges": "+1/-1", "above_valence_band_eV": 3.01, "below_conduction_band_eV": 2.26}], "formation_energy_with_fermi_level_at_valence_band_top_eV": {"+1": -0.23, "0": 3.12, "-1": 5.79}, "formation_energy_with_fermi_level_in_mid_gap_eV": 2.4, "growth_for_these_energies": {"favours_the_defect": "most", "chemical_potentials_from_elements_at_0_K_eV": {"F": -4.01, "O": -1.97}, "in_equilibrium_with": ["H₂ gas at 1000 K and 1 bar", "solid BaIF from the Materials Project"]}, "capture_of_a_carrier": {"charge_before": -1, "captures": "hole", "zero_phonon_line_eV": 2.67, "relaxation_energy_eV": 1.07, "mean_phonon_energy_meV": 23, "huang_rhys_factor": 46.4, "classical_barrier_to_nonradiative_capture_eV": 0.59, "emission_peak_if_radiative_eV": 1.6, "emission_width_at_300_K_eV": 0.57}}, "ground_state": {"method": "r²SCAN+rVV10", "program": "our DFT code", "energy_above_hull_meV_per_atom": 0, "magnetic_order": "none"}, "notes_on_the_results": {"notes": ["Aligned by the mean electrostatic potential, HSE06's valence-band top lies 0.43 eV below r²SCAN+rVV10's, and its conduction-band bottom 0.15 eV above r²SCAN+rVV10's, whose gap is 4.70 eV with the supercell's settings. These values leave out spin–orbit coupling, which narrows the ground state's gap by 0.28 eV. Unless it is said below, a deep level stays put while those edges move, so its depth changes by that edge's shift.", "The formation energies and levels are from single points in our DFT code with r²SCAN+rVV10, at the same k-point, on the structures that VASP relaxed: the perfect cell's and the defect's at charges of +1, 0 and −1. The elements' energies are our DFT code's too, as the chemical potentials are. The structures, the spins, the orbitals that decide which states count and the relaxation that follows a capture are VASP's. So are r²SCAN's own gap and band edges above, and the energy by which the perfect crystal traps a carrier, which therefore compares only roughly with the energies here.", "The level (+1/−1) takes more than one electron at once (negative U), and there the charge 0 lies 0.34 eV higher.", "At a charge of +1, it has 1 H at 0.99 Å, where O had 1 H at 0.97 Å, and lies 0.4 Å off the site. At a charge of −1, it has 3 Ba at 2.46 to 2.56 Å, 1 H at 2.61 Å and 2 O at 2.99 Å, where O had 1 H at 0.97 Å, 3 Ba at 2.62 Å and 2 O at 3.18 Å, and lies 0.8 Å off the site, and one H atom has moved 1.3 Å away from the defect's site.", "At a charge of −1 the defect can capture a hole from the valence-band top, which frees 2.67 eV. The atoms then move, by 8.4 amu^½ Å in mass-weighted distance, and give 1.07 eV to phonons, so the emission peaks at 1.60 eV. Of that relaxation, 0.26 eV is the correction for the cell's size, mostly for the ions' polarisation beyond it. The motion and its forces are only those within the cell. By the forces that set off that motion, the phonons' mean energy is 23 meV, and so the Huang–Rhys factor is 46. That makes the band 0.37 eV wide at half its height in the cold, and 0.57 eV at 300 K. The two states' parabolas cross 0.59 eV up, which is the classical barrier to capture without light. Any error in HSE06's gap passes into these energies. This capture is at the level (0/−1), 2.67 eV above the valence-band top and 2.60 eV below the conduction-band bottom. That isn't among the levels above, since the state at a charge of 0 misses being stable by 0.34 eV where it comes nearest. In that state, with one unpaired electron and 56% of the atoms' spin on one H, it has 3 Ba at 2.54 to 2.57 Å, 1 H at 2.66 Å and 2 O at 3.08 Å, where O had 1 H at 0.97 Å, 3 Ba at 2.62 Å and 2 O at 3.18 Å, and lies 0.3 Å off the site, and one H atom has moved 2.1 Å away from the defect's site. Stiff modes rule the phonons' mean energy, so the Huang–Rhys factor is a lower bound. The hole is taken from its band's edge, though by this method it first traps itself in this crystal, by 0.57 eV, which would lower the zero-phonon line by as much. In our tests in GaN, this method's emission peaks were 0.15 to 0.9 eV too low.", "F₂, H₂, I₂ and O₂ are taken as no richer than at 1000 K and 1 bar, and all else is at 0 K. With the Fermi level less than 0.23 eV above the valence-band top its energy is below zero, so it would form until it had pushed the Fermi level back.", "Only the nearest neighbours are listed, so longer bonds may be left out. HSE06 often makes so wide a gap too narrow, by a few tenths of an eV or, in the widest, by over 2 eV, so levels may lie further from one edge or both than is given, and one just inside the true gap may be missed. The edges' error also passes into the formation energies of charged states, and of those with a shallow or localised carrier."]}, "run_times": {"this_property": ["Our DFT code, r²SCAN single point, 2 runs (16 atoms): 10 s (30 k-points) and 23 s (108 k-points) on 4 vCPUs (AMD EPYC).", "Our DFT code, r²SCAN single point with band energies (16 atoms, 30 k-points, bands at 66 k-points): 23 s on 16 vCPUs (Intel Xeon).", "Our DFT code, r²SCAN single point with band energies, 2 runs (16 atoms, 30 k-points): 13 s (bands at 6 k-points) and 14 s (bands at 9 k-points) on 4 vCPUs (AMD EPYC).", "Our DFT code, HSE06 single point with band energies (16 atoms, 20 k-points, bands at 2 k-points): 66 s on 16 vCPUs (AMD EPYC).", "Our DFT code, r²SCAN single point with band energies (16 atoms, 72 k-points, bands at 4 k-points): 18 s on 4 vCPUs (Intel Xeon).", "Our DFT code, r²SCAN DFPT Γ-point phonons, permittivity and Born charges with their ground state (16 atoms, 30 k-points, further k-points of its own for the field's response): 44 s on 16 vCPUs (AMD EPYC).", "pydefect, finite-size charge corrections, 11 runs: 2 to 3 s each on 4 vCPUs (AMD EPYC), summing to 31 s.", "Our DFT code, r²SCAN+rVV10 single point, 4 runs (64 atoms, 1 k-point): from 55 s (charged cell) to 92 s (spin-polarised) on 4 vCPUs (Intel Xeon), summing to 4.9 min.", "Our DFT code, r²SCAN+rVV10 single point with band energies (16 atoms, 72 k-points, bands at 4 k-points): 48 s on 4 vCPUs (Intel Xeon).", "Its runs, timed or not, include those on the perfect crystal, and any on an element, but not those behind its hull of competing phases."]}}